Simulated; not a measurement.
{"formula": "LaNi12B6", "space_group": "Cmc2_1", "property": "relaxed structure and ground state", "method": {"name": "AM05", "program": "VASP 6.6.1", "in_general": "The crystal is relaxed with density functional theory in VASP, a plane-wave PAW code, using AM05, a GGA functional, with spin. DFT starts from a learned potential's guess (PET-MAD or PET-OMat) where that lies near the starting structure, and from the starting structure too where the guess goes far. A few collinear magnetic orders are tried wherever a moment survives, and the relaxation keeps the starting symmetry unless such an order lowers it. All this is at 0 K, for perfectly ordered crystals, without zero-point energy, spin–orbit coupling, a Hubbard U or long-range dispersion forces. VASP gives the energies, forces and stresses, and our own optimiser moves the atoms and the cell, with the stress corrected for the finite cutoff."}, "values": {"volume_Å3_per_atom": 10.02, "density_g_per_cm3": 7.92, "formation_energy_eV_per_atom": -0.448, "band_gap_eV": 0.0, "magnetic_order": "none"}, "structure": {"cell": {"a": 9.5, "b": 7.32, "c": 10.952}, "sites": [["La", "4a", 0, 0.1678, -0.0001], ["Ni", "4a", 0, 0.2221, 0.4003], ["Ni", "4a", 0, 0.4312, 0.5836], ["Ni", "8b", 0.1333, 0.0117, 0.245], ["Ni", "8b", 0.1325, 0.3283, 0.7641], ["Ni", "8b", 0.1326, 0.3414, 0.225], ["Ni", "8b", 0.1821, 0.1884, 0.5627], ["Ni", "8b", 0.1906, 0.4657, 0.4324], ["B", "4a", 0, 0.1651, 0.6653], ["B", "4a", 0, 0.4851, 0.3387], ["B", "8b", 0.2063, 0.1929, 0.3779], ["B", "8b", 0.2143, 0.4619, 0.6141]], "relaxed_in": "AM05", "starting_structure": "a measured one from the Crystallography Open Database", "before_relaxation": {"space_group": "Cmc2_1", "cell": {"a": 9.598, "b": 7.414, "c": 11.075}, "sites": [["La", "4a", 0, 0.1672, 0], ["Ni", "4a", 0, 0.2219, 0.3993], ["Ni", "4a", 0, 0.4324, 0.5837], ["Ni", "8b", 0.1322, 0.0126, 0.2455], ["Ni", "8b", 0.1316, 0.3267, 0.7647], ["Ni", "8b", 0.133, 0.3425, 0.225], ["Ni", "8b", 0.182, 0.1872, 0.5621], ["Ni", "8b", 0.1919, 0.4661, 0.4317], ["B", "4a", 0, 0.167, 0.667], ["B", "4a", 0, 0.486, 0.34], ["B", "8b", 0.205, 0.197, 0.376], ["B", "8b", 0.216, 0.457, 0.614]]}}, "measured": ["Measured at an unlisted temperature: a = 9.598 Å, b = 7.414 Å and c = 11.075 Å (Izvestiya Akademii Nauk SSSR, Neorganicheskie Materialy 26, 2220, 1990; COD 1511616). The relaxed volume is 3.4% smaller. In the measured cell, the relaxed fractional coordinates put every atom within 0.04 Å of its measured place."], "notes_on_the_results": {"notes": ["Relaxed LaNi₁₂B₆: space group Cmc2_1, 38 atoms in the primitive cell, 10.02 Å³ per atom, 7.92 g/cm³", "Neighbours: La has 6 B at 3.04 to 3.26 Å and 18 Ni at 3.05 to 3.33 Å [4 more B at 3.55 to 3.61 Å]. Ni1 has 3 B (2 at 1.99 and 1 at 2.04 Å), 9 Ni at 2.46 to 2.62 Å and 1 La at 3.06 Å. Ni2 has 3 B (2 at 2.07 and 1 at 2.14 Å), 9 Ni at 2.46 to 2.60 Å and 1 La at 3.08 Å [1 more B at 2.71 Å]. Ni3 has 3 B (1 at 2.01, 1 at 2.05 and 1 at 2.09 Å), 8 Ni at 2.42 to 2.67 Å and 2 La at 3.18 and 3.33 Å. Ni4 has 4 B at 1.98 to 2.06 Å, 8 Ni at 2.44 to 2.59 Å and 1 La at 3.10 Å. Ni5 has 3 B (1 at 2.04, 1 at 2.06 and 1 at 2.12 Å), 9 Ni at 2.42 to 2.60 Å and 1 La at 3.05 Å. Ni6 and Ni7 have 4 B at 2.00 to 2.10 Å, 7 Ni at 2.44 to 2.67 Å and 2 La at 3.18 to 3.32 Å [more Ni from 3.29 Å]. B1, B2, B3 and B4 have 7 Ni at 1.98 to 2.14 Å and 1 La at 3.04 to 3.26 Å.", "Formation energy: −0.448 eV per atom, from double hcp La (space group P6_3/mmc), ferromagnetic fcc Ni (space group Fm-3m) and α-rhombohedral B (space group R-3m).", "Magnetism: no moments. No lower state came from starting with parallel spins.", "Band gap (AM05): none, so it is a metal. The density of states at the Fermi level, averaged over about 0.1 eV, is 0.45 per eV per atom."]}, "run_times": {"this_calculation": ["The learned potential PET-OMat, first guess at the structure, which DFT may not use (38 atoms): 15 s on 4 vCPUs (AMD EPYC).", "VASP, AM05 single point, 4 runs (38 atoms): from 13 min (16 k-points, spin-polarised, light settings) to 18 min (144 k-points) on 32 vCPUs, summing to 62 min.", "The learned potential PET-OMat, finite-difference Hessian to precondition DFT's relaxation (38 atoms): 12 s on 4 vCPUs (AMD EPYC).", "VASP, AM05 relaxation (38 atoms, 48 k-points, 24 steps): 3.1 h on 32 vCPUs (AMD EPYC).", "VASP, AM05 single point with band energies (38 atoms, 144 k-points, bands at 70 k-points): 64 min on 32 vCPUs (Intel Xeon).", "Together these used 165 vCPU-hours."]}}